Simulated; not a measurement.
{"formula": "BiAl2Se4", "space_group": "P4/nnc", "property": "large polarons", "method": {"name": "r²SCAN+rVV10, by Fröhlich's model and Feynman's solution of it, from the band masses, the Born charges and the vibrations at Γ, with the response to a field in r²SCAN", "program": "dft", "known_error": "In our tests on six simple semiconductors and halides, the electrons' coupling lay within 20% of the value that follows from measurements in five (listed by Devreese, arXiv:cond-mat/0004497) and was half of it in CuCl (whose measured phonon we took from memory), and holes, edges of d or f bands and compounds of Pb, Bi or Po weren't tested."}, "notes": ["Spin–orbit coupling is left out. Where an edge is made of the levels of Bi or Se, other than s levels, it can change that carrier's mass severalfold, and the other values change with the mass.", "Masses are in electron masses, at the polar phonons' energy from each band edge, and α is the Fröhlich coupling. The model leaves out short-range forces, which can trap a carrier whatever its α.", "Here k is in the reciprocal vectors of the cell that is given.", "The remaining notes are on the crystal's structure and ground state.", "Without spin–orbit coupling, the gap in r²SCAN+rVV10 of a compound of Pb, Bi or Po can be far wider than the real one, as it is in PbTe and Bi₂Te₃.", "With spin–orbit coupling a gap in r²SCAN+rVV10 is usually too narrow, so it needn't be nearer the real one than the gap without."], "caution": "The crystal's structure or ground state is in some doubt; see the notes after the results.", "values": {"electron_frohlich_coupling": null, "electron_polaron_binding_meV": null, "electron_polaron_mass_m_e": null, "hole_frohlich_coupling": null, "hole_polaron_binding_meV": null, "hole_polaron_mass_m_e": null, "mean_longitudinal_polar_phonon_meV": 23}, "structure": {"origin_choice": 2, "cell": {"a": 7.793, "c": 12.445}, "sites": [["Bi", "4e", 0.25, 0.25, 0.1235], ["Al", "4c", 0.25, 0.75, 0.75], ["Al", "4d", 0.25, 0.75, 0], ["Se", "16k", 0.0785, 0.5893, 0.1253]], "relaxed_in": "r²SCAN+rVV10", "starting_structure": "a calculated one from the Materials Project"}, "ground_state": {"method": "r²SCAN+rVV10", "program": "dft", "energy_above_hull_meV_per_atom": 0, "magnetic_order": "none"}, "notes_on_the_results": {"notes": ["ε∞ is 7.02 and ε₀ is 14.4, and 1/ε∞ − 1/ε₀, as a mean over directions, is 0.0705. The longitudinal polar modes that screen most lie between 11 and 48 meV. One mean stands for them only roughly.", "Electrons, at a point near k = (0.18, 0.18, 0): the conductivity mass is 0.15, and α uses ⟨√m⟩² = 1.3. Summed over the polar modes, α is 1.91, and with a mean phonon of 24 meV the length √(ħ/2mω) is 11.0 Å. The polaron is bound by 47.0 meV, and its mass is 0.18. With the band's anisotropy, the coupling is taken to add to the polaron's mass as α = 1.05 would in a round band. By direction and band, the masses run from about 0.33 to 18 or more, so one mass stands for them only roughly. None of these numbers for the electrons counts as a value, since in some directions their band turns back short of the energy at which its mass is fitted, which can make the conductivity mass several times too light, and since in r²SCAN+rVV10 another valley at a point near k = (0.33, 0, 0.33), or a flat stretch of the band, lies within 0.05 eV of their edge, and the model leaves that out.", "Holes, at a point near k = (0.16, 0.01, 0.44): the conductivity mass is 2.0, and α uses ⟨√m⟩² = 2.3, over 2 bands. Summed over the polar modes, α is 2.79, and with a mean phonon of 23 meV the length √(ħ/2mω) is 8.6 Å. The polaron is bound by 65.4 meV, and its mass is 3.9. With the band's anisotropy, the coupling is taken to add to the polaron's mass as α = 3.10 would in a round band. The bands' mixing, which is left out, would make the polaron heavier. By direction and band, the masses run from about 0.42 to 4.9 or more, so one mass stands for them only roughly. None of these numbers for the holes counts as a value, since in r²SCAN+rVV10 another valley at M, or a flat stretch of the band, lies within 0.05 eV of their edge, and the model leaves that out.", "The remaining notes are on the crystal's structure and ground state.", "The ground state's band edges weren't searched for again with spin–orbit coupling, so its gap with that may be too wide."]}, "run_times": {"this_property": ["r²SCAN+rVV10 finite-difference Γ-point phonons with their ground state (28 atoms, 36 k-points): 6.4 min on 16 vCPUs (AMD EPYC).", "r²SCAN DFPT permittivity and Born charges with their ground state (28 atoms, 36 k-points, further k-points of its own for the field's response): 85 s on 4 vCPUs (AMD EPYC 9R45).", "r²SCAN+rVV10 single point with band energies, 2 runs (28 atoms, 18 k-points): 45 s (bands at 92 k-points) and 2.4 min (bands at 393 k-points) on 16 vCPUs (AMD EPYC).", "r²SCAN+rVV10 single point with band energies, 4 runs (28 atoms, 18 k-points): from 15 s (bands at 1 k-point) to 23 s (bands at 3 k-points) on 4 vCPUs (AMD EPYC), summing to 72 s.", "Together these used 2.7 vCPU-hours."]}}